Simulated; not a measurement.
{"fragment": "cyclo[C(CH2CH3)CH(O)CHCHCH]", "formula": "C7H9O", "face": "Rh(100)", "about": "Part of a network of reactions for the thermal atomic layer deposition of Rh on itself. The slab was cut from the crystal at rev-vdW-DF2's lattice (a = 3.811 Å), and is 7.6 Å thick, with its lowest 60% of atoms held. In rev-vdW-DF2 its surface energy is 14% above that of the lowest face that was tried, (111). In rev-vdW-DF2's tests of this slab with Cl, CO and an adatom, a finer k-mesh than the energies' moved an energy of adsorption by up to 0.01 eV (0.6%), a wider cell (where the site was the same) by 0.007 eV (0.4%), and more held layers by 0.02 eV (1.1%), where the percentages are of those energies' mean size.", "method": "Plane-wave PAW DFT. rev-vdW-DF2 made the structures and vibrations, from starts that learned potentials proposed, and r²SCAN+rVV10, optB88-vdW and RPBE are single points on those structures. optB88-vdW is close kin to rev-vdW-DF2, so their agreement shows little, and RPBE has no dispersion, so it binds large fragments too weakly. A star marks what is adsorbed. Each fragment is alone in its cell on a clean face, where a film that grows is crowded and rough. Energies are electronic, with no zero-point energy unless they say so. The slab is Rh80, with its lowest 48 atoms held, in a cell of 1.16 nm² by 25 Å, with a dipole correction. Its k-mesh is 2×2 shifted for structures and 3×3 for energies, which are extrapolated from a Gaussian smearing of 0.2 eV. Each energy had a search for lower electronic states. rev-vdW-DF2's also tested for a magnet, and the other methods have spin only where it found one. Free molecules and solids were relaxed in rev-vdW-DF2 too, in cells and meshes of their own, and each method has one cutoff for them and the slab. Atoms count as bonded within 1.22 times the sum of their covalent radii plus 0.1 Å, and hollows of different stacking aren't told apart. Wavenumbers are with the slab held still, so by the reduced mass the stretch of a bond to one of its atoms is too low, by up to about half where that atom is much the lighter.", "search": "The learned potential PET-MAD relaxed 112 starts, which were made by docking it at random sites. It then tried 96 changes to the lowest. Another learned potential relaxed 144 more starts. DFT relaxed 4 of the proposed structures.", "known_errors": ["Against 9 binding energies of H, O and small molecules on Ru, Rh and Ir, derived from measurements, the mean absolute error was 0.33 eV (29% of the mean size) in rev-vdW-DF2, 0.49 (43%) in r²SCAN+rVV10, 0.33 (29%) in optB88-vdW and 0.29 (25%) in RPBE. In rev-vdW-DF2, all of them were too strong. RPBE's error is mostly that of NH₃ and two alkanes, which it binds too weakly or not at all. In rev-vdW-DF2, 7 differences between them of over 0.2 eV (0.61 on average) were 25% off, and 100% had the right sign. So rev-vdW-DF2 missed our pass mark (0.2 eV and 25%, with differences under 50% off and 85% right in sign). Trends between faces are barely tested. No measured case had a halogen, a precursor or a large ligand, or was on Mo or a compound.", "A random 75 early fragments were searched again, about three times as hard and from another seed. In rev-vdW-DF2 that found a state over 0.1 eV lower (3% of a mean formation energy) in 6 of them, by at most 0.8 eV. The larger ones among them had had about 50 to 65 starts on PET-MAD, where later ones have 112."], "first_starts_that_became_something_else_on_PET-MAD": {"cyclo[C(CH2CH3)C(O)CHCHCH]* + H*": 32, "cyclo[C(CH2CH3)CCHCHCH(O)]* + H*": 3, "[CH3][CH2][C]1[CH][CH][CH]2[O][CH]12*": 1, "[CH3][CH2][C]1[C][CH][CH]2[O][CH]12* + H*": 1, "others": 7}, "formation_energy_eV": {"reaction": "7 CH4(g) + H2O(g) → cyclo[C(CH2CH3)CH(O)CHCHCH]* + 10.5 H2(g)", "rev-vdW-DF2": 5.18, "r²SCAN+rVV10": 5.68, "optB88-vdW": 5.16, "RPBE": 8.24, "range": "3.08 eV, 51% of their mean size (0.52 eV without RPBE)", "signs": "agree"}, "in_rev-vdW-DF2": {"bonded": "C to 1 Rh (×4); O to 2 Rh", "bonds_to_the_slab_Å": {"C8–Rh(s)": [2.15], "C9–Rh(s)": [2.19], "C11–Rh(s)": [2.2], "C13–Rh(s)": [2.11], "O17–Rh(s)": [2.09, 2.09]}, "own_bonds_Å": {"C1–C5": 1.52, "C5–C8": 1.51, "C8–C9": 1.44, "C9–C11": 1.48, "C11–C13": 1.43, "C8–C15": 1.54, "C13–C15": 1.52, "C15–O17": 1.44}, "bader_charge_e": -0.57, "bader_charges_e": {"C1": 0.02, "C5": 0.06, "C8": -0.08, "C9": -0.1, "C11": -0.1, "C13": -0.1, "C15": 0.49, "O17": -0.93}, "work_function_eV": {"clean": 5.37, "with_it": 4.46}, "d_band_centre_of_the_bonded_atoms_when_clean_eV": -1.69, "largest_move_of_a_slab_atom_Å": 0.18, "wavenumbers_cm-1": "69 103 116 132 159 230 244 309 337 366 381 409 508 541 574 613 715 737 774 792 832 898 910 944 964 975 1017 1033 1053 1098 1169 1218 1237 1249 1274 1317 1322 1346 1370 1384 1410 1429 2732 2840 2872 2902 2969 3013 3018 3027 3068", "poses_and_their_eV_above_it_on_the_structures_mesh": [["C to 1 Rh (×4); O to 2 Rh", 0.0], ["C to 1 Rh (×4); O to 1 Rh", 0.33]], "structure_Å": "C1 0.00 0.00 3.15; H2 0.28 -0.41 2.15; H3 -0.39 -0.84 3.73; H4 0.94 0.34 3.62; C5 -1.03 1.11 3.04; H6 -1.98 0.72 2.63; H7 -1.28 1.46 4.07; C8 -0.63 2.34 2.26; C9 0.72 2.81 2.10; H10 1.61 2.25 2.42; C11 0.73 4.29 2.06; H12 1.61 4.86 2.38; C13 -0.62 4.76 2.16; H14 -0.87 5.74 2.58; C15 -1.53 3.57 2.42; H16 -1.90 3.61 3.47; O17 -2.72 3.55 1.62; Rh(s) -0.11 2.16 0.18; Rh(s) -0.11 4.92 0.12; Rh(s) -2.81 2.15 0.07; Rh(s) -2.82 4.94 0.07"}, "run_times": ["a search for a fragment's poses with the learned potential PET-MAD (97 atoms): 724 s on 16 vCPUs (AMD EPYC).", "relaxations with a learned potential, and not DFT (97 atoms): 11 s on one shared H100.", "rev-vdW-DF2 relaxation of a slab, 5 runs (80 to 97 atoms): 67 to 301 s each on 16 vCPUs (AMD EPYC, Intel Xeon).", "rev-vdW-DF2 single point on a slab, with a search for lower electronic states, 3 runs (80 to 97 atoms): 36 to 1,332 s each on 16 vCPUs (AMD EPYC, Intel Xeon).", "r²SCAN+rVV10 single point on a slab, with a search for lower electronic states, 2 runs (80 to 97 atoms): 157 to 207 s each on 16 vCPUs (AMD EPYC).", "optB88-vdW single point on a slab, with a search for lower electronic states, 2 runs (80 to 97 atoms): 74 to 129 s each on 16 vCPUs (AMD EPYC, Intel Xeon).", "RPBE single point on a slab, with a search for lower electronic states, 2 runs (80 to 97 atoms): 57 to 153 s each on 16 vCPUs (AMD EPYC, Intel Xeon).", "rev-vdW-DF2 force constants of an adsorbate by finite differences in the DFT code, 3 runs (97 atoms): 732 to 1,926 s each on 16 vCPUs (AMD EPYC, Intel Xeon)."]}